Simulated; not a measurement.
{"formula": "CaSe2O6", "space_group": "P2_1/c", "property": "electric field gradients and quadrupole couplings", "method": {"name": "r²SCAN", "program": "dft", "known_error": "In our tests on 74 crystals, 83 quadrupole couplings of various elements lay typically 10% from the measured ones, and within 25% four times in five, though small ones can be far off."}, "notes": ["The gradients are for atoms at rest. Vzz is the tensor's principal value of largest size. A coupling is the size of eQVzz/h, for the isotope's tabulated quadrupole moment Q (Stone, IAEA, INDC(NDS)-0833, 2021). A site's number counts its element's sites in the structure's order.", "The remaining notes are on the crystal's structure and ground state.", "The gap in r²SCAN is typically 20 to 30% too narrow, by our tests."], "values": {"sites": {"Ca": {"Vzz_1e21_V_per_m2": 2.64, "asymmetry": 0.48, "isotope": "43Ca", "quadrupole_coupling_size_MHz": 2.6, "highest_NQR_line_MHz": 0.544}, "Se1": {"Vzz_1e21_V_per_m2": 10.4, "asymmetry": 0.13}, "Se2": {"Vzz_1e21_V_per_m2": -38.5, "asymmetry": 0.65}, "O1": {"Vzz_1e21_V_per_m2": 17.8, "asymmetry": 0.09, "Vzz_axis": "towards a neighbouring Se", "isotope": "17O", "quadrupole_coupling_size_MHz": 11.0, "highest_NQR_line_MHz": 3.29}, "O2": {"Vzz_1e21_V_per_m2": 18.2, "asymmetry": 0.13, "Vzz_axis": "towards a neighbouring Se", "isotope": "17O", "quadrupole_coupling_size_MHz": 11.3, "highest_NQR_line_MHz": 3.37}, "O3": {"Vzz_1e21_V_per_m2": 12.5, "asymmetry": 0.36, "Vzz_axis": "towards a neighbouring Se", "isotope": "17O", "quadrupole_coupling_size_MHz": 7.75, "highest_NQR_line_MHz": 2.27}, "O4": {"Vzz_1e21_V_per_m2": 17.8, "asymmetry": 0.12, "Vzz_axis": "towards a neighbouring Se", "isotope": "17O", "quadrupole_coupling_size_MHz": 11.0, "highest_NQR_line_MHz": 3.3}, "O5": {"Vzz_1e21_V_per_m2": 13.1, "asymmetry": 0.44, "Vzz_axis": "towards a neighbouring Se", "isotope": "17O", "quadrupole_coupling_size_MHz": 8.13, "highest_NQR_line_MHz": 2.36}, "O6": {"Vzz_1e21_V_per_m2": 17.5, "asymmetry": 0.59, "Vzz_axis": "at 14° to its shortest bond (to Se)", "isotope": "17O", "quadrupole_coupling_size_MHz": 10.8, "highest_NQR_line_MHz": 3.06}}}, "structure": {"cell": {"a": 6.961, "b": 12.671, "c": 8.421, "beta": 125.73}, "sites": [["Ca", "4e", 0.1111, 0.0878, 0.2166], ["Se", "4e", 0.2293, 0.1403, 0.859], ["Se", "4e", 0.3937, 0.6684, 0.7613], ["O", "4e", 0.0359, 0.2296, 0.7126], ["O", "4e", 0.1515, 0.0226, 0.7669], ["O", "4e", 0.1879, 0.5765, 0.6288], ["O", "4e", 0.3035, 0.1511, 0.0812], ["O", "4e", 0.3966, 0.1049, 0.5437], ["O", "4e", 0.4979, 0.1728, 0.9025]], "relaxed_in": "r²SCAN", "starting_structure": "a calculated one from the Alexandria database"}, "ground_state": {"method": "r²SCAN", "program": "dft", "energy_above_hull_meV_per_atom": 51, "magnetic_order": "none"}, "notes_on_the_results": {"notes": ["By Löwdin's projections, O1's p orbital along the axis of Vzz holds 1.37 electrons, and the two across it 1.80 each on average; O2's p orbital along the axis of Vzz holds 1.35 electrons, and the two across it 1.79 each on average; O4's p orbital along the axis of Vzz holds 1.37 electrons, and the two across it 1.80 each on average. These counts move charge from anions to cations, so they compare only between sites with like neighbours, and to about 0.03 electron. In our tests such counts followed large changes of a gradient, but not always those of about 10%."]}, "run_times": {"this_property": ["r²SCAN single point with electric field gradients (36 atoms, 90 k-points): 23 s on 16 vCPUs (AMD EPYC).", "r²SCAN single point (36 atoms, 90 k-points): 36 s on 16 vCPUs (AMD EPYC).", "Together these used 16 vCPU-minutes."]}}